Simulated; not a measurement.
{"formula": "Y8SiP3Se4", "space_group": "R-3m", "property": "Bader charges", "method": {"name": "r²SCAN, with Bader's analysis of the density", "program": "our DFT code", "known_error": "In our tests on over 100 crystals, our DFT code's and VASP's mean charges of an element differed by 0.01 e in the median, and by about 0.3 e at most, in perchlorates, where our DFT code's match a calculation with all the electrons."}, "notes": ["A Bader charge is not an oxidation state: in a salt it's usually smaller, and in an alloy it also counts how the atoms share the space.", "Our own script averages the atoms' charges, and gives any maximum of the density on a bond between two like atoms of a non-metal or metalloid to those atoms.", "Electrons between the atoms, as in an electride, count as an atom's unless the density has a maximum there."], "values": {"mean_charges_e": {"Y": 1.78, "Si": -2.16, "P": -2.03, "Se": -1.51}, "mean_basin_volumes_Å3": {"Y": 15.6, "Si": 33.0, "P": 31.0, "Se": 32.4}}, "structure": {"cell": {"a": 8.1, "c": 20.095}, "sites": [["Y", "6c", 0, 0, 0.257], ["Y", "18h", 0.1667, 0.8333, 0.5895], ["Si", "3a", 0, 0, 0], ["P", "9e", 0.5, 0, 0], ["Se", "3b", 0, 0, 0.5], ["Se", "9d", 0.5, 0, 0.5]], "relaxed_in": "r²SCAN", "starting_structure": "a calculated one from the Alexandria database"}, "ground_state": {"method": "r²SCAN", "program": "our DFT code", "energy_above_hull_meV_per_atom": 0, "magnetic_order": "none"}, "run_times": {"this_property": ["Our DFT code, r²SCAN single point with Bader charges (16 atoms, 8×8×8 k-mesh): 21 s on 16 vCPUs (AMD EPYC)."]}}